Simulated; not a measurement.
{"formula": "Ge4Se3S", "space_group": "P-1", "property": "a dopant's or impurity's charge states, levels and formation energy", "of": {"defect": "interstitial Ar"}, "series": ["Guests between the atoms in Ge4Se3S (P-1)", "Ar between the atoms in different crystals"], "results": {"r²SCAN+rVV10": {"method": {"name": "r²SCAN+rVV10 supercell at one k-point, searched from several starting structures in PBEsol, corrected for its size, and set against HSE06's band edges", "program": "VASP 6.6.1 for the supercells and the alignment of the band edges, and our DFT code for the host's permittivities, gap in HSE06 and competing phases, with our own scripts for the search, the relaxations and the size correction", "known_error": "As it's run here, against 10 measured levels of interstitials (all in Si or Ge), this method was 0.08 eV off on average, or 7% of the gap (18% at worst), where guessing mid-gap is 27% off. Any that it didn't find in the gap (2) count as at its edge. That passed our mark. The tests of the method as it's run here weren't blind: the calculation, and our rules for which values count, were refined after results on those cases had been seen, though nothing was fitted to them. Formation energies were checked only for 8 interstitial 3d metals in Si, and were 0.43 eV (16%) from measured ones on average, and mostly too low.", "formation_energies": "They are VASP's, and aren't shifted to our DFT code's, since no repeat in that code gave one. Only one of the host's elements is set by our DFT code's formation energy of the host. VASP's PAW files here are lighter, and on 247 binary compounds such files' formation energies differed from our DFT code's by 2% on average, but by up to 0.6 eV an ion in oxides."}, "values": {"stable_charges": null, "transition_levels": null, "formation_energy_with_fermi_level_at_valence_band_top_eV": null, "formation_energy_with_fermi_level_in_mid_gap_eV": null}}, "HSE06": {"method": {"name": "HSE06 supercell at one k-point, with the atoms relaxed from where r²SCAN+rVV10 left them after a search in PBEsol, and corrected for its size", "program": "Our DFT code, after the semilocal runs in VASP 6.6.1, with our own scripts for the search, the relaxations and the size correction", "known_error": "As it's run here, against 9 measured levels of interstitials (all in Si or Ge), this method was 0.13 eV off on average, or 12% of the gap (28% at worst), where guessing mid-gap is 26% off. Any that it didn't find in the gap (2) count as at its edge. That missed our pass mark, since it lacked over a fifth of the levels. It gave no value for 1 more. The tests of the method as it's run here weren't blind: the calculation, and our rules for which values count, were refined after results on those cases had been seen, though nothing was fitted to them."}, "values": {"stable_charges": null, "transition_levels": null}}, "DD-RSH-CAM": {"method": {"name": "DD-RSH-CAM supercell at one k-point, with the atoms relaxed from where r²SCAN+rVV10 left them after a search in PBEsol, and corrected for its size", "program": "Our DFT code, after the semilocal runs in VASP 6.6.1, with our own scripts for the search, the relaxations and the size correction", "known_error": "As it's run here, against 9 measured levels of interstitials (all in Si or Ge), this method was 0.23 eV off on average, or 20% of the gap (54% at worst), and mostly too high, where guessing mid-gap is 26% off. Any that it didn't find in the gap (2) count as at its edge. That missed our pass mark, since it lacked over a fifth of the levels. It gave no value for 1 more. The tests of the method as it's run here weren't blind: the calculation, and our rules for which values count, were refined after results on those cases had been seen, though nothing was fitted to them."}, "values": {"stable_charges": null, "transition_levels": null}}}, "explaining_quantities": {"about": "These are for the first supercell, and the charges that came out stable, except those whose energy is only an estimate. Each functional relaxes from the last one's structure, and stops once it's predicted to gain under 8 meV more (16 in r²SCAN, after its first step), so distances may be a few hundredths of an Å off its own minimum, or still the last one's. One k-point can split bonds that should be equal, by as much as 6% for a soft centre in a narrow gap, and so a splitting of that size doesn't show a real distortion. A guest's move off its site may be false too. Orbitals are Kohn–Sham ones at the supercell's one k-point, which misses the band edges, and count from that functional's own valence-band top with no correction for the cell's charge, so they aren't transition levels. The nearest atoms needn't all be bonded.", "host_band_edges_on_r²SCAN+rVV10's_structure_with_the_mean_potentials_aligned": {"r²SCAN+rVV10": {"valence_band_top_eV": 0.0, "conduction_band_bottom_eV": 1.1}, "HSE06": {"valence_band_top_eV": -0.16, "conduction_band_bottom_eV": 1.3}}, "r²SCAN+rVV10": {"moments_and_shares": "within VASP's atomic spheres", "by_charge": {"+2": {"is_settled": false, "nearest_atoms_Å": {"Se": [3.02, 3.35, 3.46, 3.61], "Ge": [3.07, 3.1, 3.18, 3.27, 3.63], "S": [3.13]}, "largest_move_of_a_host_atom_Å": 1.9, "the_cell's_moment_μB": 0, "highest_filled_orbital": {"eV": -0.01, "percent_on_the_guest": 1}, "lowest_empty_orbital": {"eV": 0.89, "percent_on_the_guest": 0}}, "0": {"is_settled": false, "nearest_atoms_Å": {"Ge": [2.99, 3.03, 3.05, 3.72], "Se": [3.11, 3.28, 3.29, 3.38], "S": [3.16, 3.25, 3.34]}, "largest_move_of_a_host_atom_Å": 2.23, "the_cell's_moment_μB": 0, "highest_filled_orbital": {"eV": -0.06, "percent_on_the_guest": 0}, "lowest_empty_orbital": {"eV": 1.18, "percent_on_the_guest": 0}}, "-2": {"is_settled": false, "nearest_atoms_Å": {"Ge": [2.87, 2.88, 3.14, 3.47, 3.48], "S": [2.94, 3.06], "Se": [3.18, 3.19, 3.38, 3.58]}, "largest_move_of_a_host_atom_Å": 1.74, "the_cell's_moment_μB": 0, "highest_filled_orbital": {"eV": 0.31, "percent_on_the_guest": 2}, "lowest_empty_orbital": {"eV": 1.27, "percent_on_the_guest": 1}}}}, "HSE06": {"moments_and_shares": "Hirshfeld's and Voronoi's, in our DFT code", "by_charge": {"+2": {"is_settled": false, "nearest_atoms_Å": {"Se": [2.89, 3.35, 3.51], "Ge": [2.92, 3.2, 3.29, 3.48], "S": [3.35, 3.51]}, "largest_move_of_a_host_atom_Å": 2.2, "the_cell's_moment_μB": 0, "highest_filled_orbital": {"eV": -0.05, "percent_on_the_guest": 0}, "lowest_empty_orbital": {"eV": 1.44, "percent_on_the_guest": 1}}, "0": {"is_settled": false, "nearest_atoms_Å": {"Ge": [3.0, 3.03, 3.06, 3.74], "Se": [3.14, 3.3, 3.31, 3.39], "S": [3.18, 3.26, 3.36]}, "largest_move_of_a_host_atom_Å": 2.23, "the_cell's_moment_μB": 0, "highest_filled_orbital": {"eV": -0.04, "percent_on_the_guest": 0}, "lowest_empty_orbital": {"eV": 1.56, "percent_on_the_guest": 0}}, "-2": {"is_settled": false, "nearest_atoms_Å": {"Ge": [2.88, 2.89, 3.16, 3.43, 3.47], "S": [2.94, 3.07], "Se": [3.19, 3.21, 3.45, 3.6]}, "largest_move_of_a_host_atom_Å": 1.73, "the_cell's_moment_μB": 0, "highest_filled_orbital": {"percent_on_the_guest": 2}, "lowest_empty_orbital": {"eV": 1.65, "percent_on_the_guest": 0}}}}, "DD-RSH-CAM": {"moments_and_shares": "Hirshfeld's and Voronoi's, in our DFT code", "by_charge": {"+2": {"is_settled": false, "nearest_atoms_Å": {"Se": [2.89, 3.35, 3.5, 3.61], "Ge": [2.92, 3.2, 3.3, 3.48], "S": [3.35, 3.51]}, "largest_move_of_a_host_atom_Å": 2.2, "the_cell's_moment_μB": 0, "highest_filled_orbital": {"eV": -0.04, "percent_on_the_guest": 0}, "lowest_empty_orbital": {"eV": 1.42, "percent_on_the_guest": 1}}, "0": {"is_settled": false, "nearest_atoms_Å": {"Ge": [2.99, 3.02, 3.06, 3.73], "Se": [3.13, 3.3, 3.3, 3.4], "S": [3.17, 3.26, 3.35]}, "largest_move_of_a_host_atom_Å": 2.24, "the_cell's_moment_μB": 0, "highest_filled_orbital": {"eV": -0.03, "percent_on_the_guest": 0}, "lowest_empty_orbital": {"eV": 1.52, "percent_on_the_guest": 0}}, "-2": {"is_settled": false, "nearest_atoms_Å": {"Ge": [2.88, 2.89, 3.16, 3.46, 3.47], "S": [2.94, 3.07], "Se": [3.19, 3.22, 3.44, 3.59]}, "largest_move_of_a_host_atom_Å": 1.74, "the_cell's_moment_μB": 0, "highest_filled_orbital": {"eV": 0.3, "percent_on_the_guest": 2}, "lowest_empty_orbital": {"eV": 1.6, "percent_on_the_guest": 0}}}}}, "structure": {"host": {"relaxed_in": "r²SCAN+rVV10", "relaxed_by": "our DFT code", "cell": {"a": 5.879, "b": 5.879, "c": 11.485, "alpha": 101.76, "beta": 102.22, "gamma": 100.71}, "sites": [["Ge", "2i", 0.1277, 0.246, 0.1248], ["Ge", "2i", 0.2418, 0.616, 0.6208], ["Ge", "2i", 0.2437, 0.8702, 0.3798], ["Ge", "2i", 0.3627, 0.2547, 0.8678], ["Se", "2i", 0.2075, 0.697, 0.1512], ["Se", "2i", 0.2975, 0.8064, 0.8498], ["Se", "2i", 0.3033, 0.2989, 0.3545], ["S", "2i", 0.1889, 0.2112, 0.6502]], "starting_structure": "an ordered model of a disordered alloy, made by putting other elements into a structure from the Materials Project or the Crystallography Open Database and relaxing it with the learned potential PET-OMat"}, "defect_in_r²SCAN+rVV10": {"supercell_vectors_Å": [[-11.759, 0.017, -0.021], [3.539, -2.952, -10.849], [-3.71, -11.548, 0.007]], "the_16_nearest_atoms_from_the_guest_by_charge_Å": {"+2, not settled": [["Se", 2.68, -1.03, -0.94], ["Ge", -2.7, 0.38, -1.43], ["Ge", 0.15, 0.33, 3.08], ["S", -2.04, -0.29, 2.35], ["Ge", 0.04, 3.13, -0.57], ["Ge", -0.27, 0.66, -3.19], ["Se", -1.14, -3.15, 0.01], ["Se", 0.47, 2.76, 2.03], ["Se", -2.44, 2.64, -0.24], ["Ge", 1.44, -3.32, -0.32], ["Se", -0.02, -1.81, -3.43], ["Ge", -1.7, -2.65, 2.54], ["Se", 1.77, -3.18, 2.16], ["Ge", 4.22, 0.08, 0.34], ["Se", 2.19, 1.16, -3.47], ["Se", 3.63, 2.39, 0.04]], "0, not settled": [["Ge", 1.46, -1.2, 2.32], ["Ge", 0.9, 1.69, -2.35], ["Ge", -1.58, -1.24, -2.3], ["Se", -3.04, -0.02, 0.69], ["S", -0.65, 3.0, 0.76], ["S", -1.53, 1.23, -2.58], ["Se", -0.28, 0.25, 3.25], ["Se", 3.19, -0.2, 0.79], ["S", 0.65, -3.13, 0.99], ["Se", 1.77, -1.56, -2.41], ["Ge", -1.69, -3.27, 0.52], ["Ge", 2.97, 2.28, 0.41], ["Ge", -3.04, 2.53, 0.44], ["Ge", -0.19, 2.75, 3.11], ["Ge", -2.73, -0.32, 3.18], ["Se", 2.34, 2.75, 2.89]], "-2, not settled": [["Ge", 0.72, -2.0, 1.93], ["Ge", 1.01, 1.2, -2.42], ["S", -0.77, 2.68, 0.92], ["S", -1.46, 0.77, -2.58], ["Ge", -1.5, -1.67, -2.2], ["Se", -3.03, -0.47, 0.84], ["Se", 2.93, -0.84, 0.95], ["Se", -0.23, -0.15, 3.37], ["Ge", 2.96, 1.74, 0.53], ["Ge", -1.13, -3.25, 0.56], ["Se", 1.83, -2.05, -2.29], ["Ge", -3.1, 2.1, 0.57], ["Ge", -0.2, 2.33, 3.23], ["Ge", -2.63, -0.81, 3.35], ["Se", 2.34, 2.22, 3.0], ["S", 1.07, -4.27, 0.78]]}}}, "notes": {"on all the methods": ["Where this defect is positive or negative, the Ar atom itself probably stays neutral, and the carriers lie mostly on the host's atoms, so those levels aren't Ar's own. It wasn't tested whether the same distortion would hold them without the Ar, and no barrier to it was calculated.", "Charges from +2 to −2 were calculated, in a supercell of 64 atoms whose images lie 11.8 Å apart. There, at one mean-value k-point, away from Γ, VASP relaxed 60 defect structures with PBEsol, and then, with r²SCAN+rVV10, the best at each charge that the defect held. A relaxation stops, often at its first step in the second functional, once it is predicted to gain under 4 meV more in the first or 8 meV in the second (16 after its first step), and that gain is counted. One that runs out of steps may have up to 50 meV left. The size correction (after Kumagai and Oba) uses a static permittivity of 17 to 22 by axis.", "Only its likeliest places were calculated, so a lower one may have been missed.", "A guest that takes a host atom's site, and leaves that atom between the others, can count as this defect too, but the search often misses such forms. The values aren't compared with those of the two as separate defects, which may cost less.", "Only the nearest neighbours are listed, so longer bonds may be left out.", "Every value leaves out spin–orbit coupling, which in r²SCAN+rVV10 hardly changes the host's gap.", "The host was relaxed with its symmetry kept. On a coarser k-mesh that both codes took, VASP's gap with the supercell's PAW files differs from our DFT code's in HSE06 by −0.006 eV (−0.4%), and in DD-RSH-CAM by +0.026 eV (+1.8%).", "DD-RSH-CAM's share of exact exchange comes from the electronic permittivity in r²SCAN, and wasn't made self-consistent. Fitted to the screening in the random-phase approximation on r²SCAN's bands, its inverse range is 1.24 Å⁻¹.", "The search can miss a lower structure. In the quickest 59 settled defects of a random sample, twelve further random starting structures at each charge that they held lowered the least energy at some Fermi level by over 0.1 eV in 8, in r²SCAN's first supercell, and by up to 1.3 eV (26% of that gap). This record's search had no such random structures.", "These energies are the first supercell's alone, at one k-point. ", "To scale any error here, 0.1 eV is 6.9% of this crystal's gap in HSE06. The tests and other runs of ours that the methods' notes cite mostly used earlier builds of the programs."], "on r²SCAN+rVV10": ["The band edges are HSE06's, by our DFT code, 1.5 eV apart, with the top placed by VASP. Aligned by the mean electrostatic potential, HSE06's valence-band top lies 0.16 eV below r²SCAN+rVV10's, and its conduction-band bottom 0.19 eV above r²SCAN+rVV10's, whose gap is 1.10 eV with the supercell's settings. Unless it is said below, a deep level stays put while those edges move, so its depth changes by that edge's shift.", "The defect's levels aren't settled, since at a charge of +2 a rearrangement reached the far half of the cell. Started from the same rearrangement, the perfect supercell gains nothing that matters in PBEsol, so the rearrangement is the defect's own, and reaches too far for this cell.", "The study goes on without counting those runs of the defect, so none of the numbers below is settled. As the Fermi level rises through the gap, the defect's charge goes from +2 to 0, then −2. (+2/0) lies 0.05 eV above the valence-band top and 1.41 eV below the conduction-band bottom. It takes more than one electron at once, but there the charge +1 lies 0.01 eV higher, so near that a negative U isn't shown. (0/−2) isn't settled: at a charge of −1, its hole might trap itself in so polar a crystal, and no distortion that would trap it was calculated. Whatever that state's energy, the charges 0 and −2 cross 1.35 eV above the valence-band top and 0.10 eV below the conduction-band bottom. The charge of 0 may not be stable at all, since the state at a charge of −1 may lie lower.", "At a charge of 0, it has 3 Ge at 2.99 to 3.05 Å, 4 Se at 3.11 to 3.38 Å and 3 S at 3.16 to 3.34 Å, and one Ge atom has moved 2.2 Å away from it. At a charge of +2, it has 4 Se at 3.02 to 3.61 Å, 5 Ge at 3.07 to 3.63 Å and 1 S at 3.13 Å, and one Se atom has moved 1.9 Å away from it. At a charge of −2, it has 5 Ge at 2.87 to 3.48 Å, 2 S at 2.94 to 3.06 Å and 3 Se at 3.18 to 3.38 Å, and one Ge atom has moved 1.7 Å away from it.", "Formation energy, not settled: 2.75 eV with the Fermi level in mid-gap (2.65 eV at the valence-band top and 2.54 eV at the conduction-band bottom), under the conditions of growth that favour the defect most, with a chemical potential, counted from the element at 0 K, of 0.00 eV for Ar, in equilibrium with elemental Ar.", "At a charge of +2, 0 and −2 at least one starting structure didn't settle, or moved atoms too far out for this cell, and is left out. That near the valence-band top, and at so high a charge, (+2/0) may not lie in the gap at all, given the error of the correction for the cell's size.", "These further numbers aren't settled. Another state at a charge of +2 isn't counted, since a rearrangement reached the far half of the cell. If it is counted, then by r²SCAN+rVV10's own states, at +2, +1, 0 and −2, (+2/0) lies 0.51 eV above the valence-band top. With a calculated band mass of 1.1 free-electron masses, a hydrogen-like model would bind the hole at a charge of −1 by roughly 0.17 eV.", "The chemical potentials rest on energies at 0 K in r²SCAN+rVV10, by our DFT code, of the elements, the host and any competing phases, each relaxed within its symmetry and searched for lower magnetic states in small cells. Those phases were picked from lists of known and predicted crystals by earlier calculations and learned potentials' estimates, so one may have been missed. Unmeasured cells that seem to be only the host with a little of the guest weren't counted.", "At a charge of 0 it has pushed one Ge so far that it may have taken that atom's site, and left that atom as the interstitial. The two may then cost less apart."], "on HSE06": ["The defect's levels aren't settled, since at a charge of +2 a rearrangement reached the far half of the cell. Started from the same rearrangement, the perfect supercell gains nothing that matters in PBEsol, so the rearrangement is the defect's own, and reaches too far for this cell. The study goes on without counting those runs of the defect, so none of the numbers below is settled.", "Our DFT code then relaxed the perfect cell and six of the defect's structures in HSE06, on the same lattice but without dispersion forces. The perfect cell's atoms moved by up to 0.02 Å, which gained 0.02 eV, and the defect's structures were given the same moves beforehand. The valence-band top and the gap of 1.47 eV are HSE06's by our DFT code for the crystal's own cell, whose atoms were relaxed likewise, but on a k-mesh and with its symmetry kept. That widened the gap by 0.01 eV.", "At each structure's end our DFT code searched for a lower electronic state, with the net spin free. The atoms were held in that search, so it can miss a state that is lower only once they have moved. At a charge of +2 the state that counts is that search's, with no net spin, and lies 0.81 eV below the state with two unpaired electrons from which the search began, which is part of its gain on relaxing.", "As the Fermi level rises through the gap, the defect's charge goes from +2 to 0, then −2. (+2/0) lies 0.34 eV above the valence-band top and 1.12 eV below the conduction-band bottom. It takes more than one electron at once (negative U), and there the charge +1 lies 0.14 eV higher. (0/−2) isn't settled: at a charge of −1, its hole might trap itself in so polar a crystal, and no distortion that would trap it was calculated. Whatever that state's energy, the charges 0 and −2 cross 1.38 eV above the valence-band top and 0.09 eV below the conduction-band bottom. The charge of 0 may not be stable at all, since the state at a charge of −1 may lie lower.", "Counting from the valence-band top, the study from r²SCAN+rVV10's energies, in HSE06's gap of 1.46 eV on r²SCAN's structure, has (+2/0) at 0.05 eV; (0/−2) unsettled at 1.35 eV.", "At a charge of 0, it has 3 Ge at 3.00 to 3.06 Å, 4 Se at 3.14 to 3.39 Å and 3 S at 3.18 to 3.36 Å, and one Ge atom has moved 2.2 Å away from it. At a charge of +2, it has 3 Se at 2.89 to 3.51 Å, 4 Ge at 2.92 to 3.48 Å and 2 S at 3.35 to 3.51 Å, and one Se atom has moved 2.2 Å away from it. At a charge of −2, it has 5 Ge at 2.88 to 3.47 Å, 2 S at 2.94 to 3.07 Å and 3 Se at 3.19 to 3.45 Å, and one Ge atom has moved 1.7 Å away from it.", "The defect's own relaxation in HSE06 gained 0.84 eV at +2, 0.03 eV at +1, 0.02 eV at 0 and 0.11 eV at −2.", "At a charge of +2 the defect can capture an electron from the conduction-band bottom, which frees 0.98 eV. Its luminescence isn't settled, since with the atoms held the charge of +1 didn't stay on the defect, so these numbers are only for information. The atoms then rearrange, by 43.2 amu^½ Å in mass-weighted distance, and give 0.70 eV to phonons, so the emission peaks at 0.28 eV. Of that relaxation, 0.06 eV is the correction for the cell's size, mostly for the ions' polarisation beyond it. The motion and its forces are only those within the cell. An atom moves by 1.5 Å or more, even to the nearest copy of the final structure. By the forces that set off that motion, the phonons' mean energy is 13 meV, and so the Huang–Rhys factor is 54. That makes the band 0.22 eV wide at half its height in the cold, and 0.45 eV at 300 K. The two states' parabolas cross 0.03 eV up, which is the classical barrier to capture without light. Any error in HSE06's gap passes into these energies. This capture is at the level (+2/+1), 0.48 eV above the valence-band top and 0.98 eV below the conduction-band bottom. That isn't among the levels above, since the state at a charge of +1 misses being stable by 0.14 eV where it comes nearest. In that state, with one unpaired electron and 51% of the atoms' spin on one Ge and three Se, it has 3 Ge at 2.95 to 3.05 Å, 4 Se at 3.14 to 3.39 Å and 3 S at 3.18 to 3.35 Å, and one Ge atom has moved 2.2 Å away from it.", "At a charge of +2, 0 and −2 at least one starting structure didn't settle, or moved atoms too far out for this cell, and is left out.", "These further numbers aren't settled. Another state at a charge of +2 isn't counted, since a rearrangement reached the far half of the cell before the hybrid's own relaxation. If it is counted, then by HSE06's own states, at +2, +1, 0 and −2, (+2/0) lies 0.56 eV above the valence-band top.", "At a charge of 0 and +2 it has pushed one Ge so far that it may have taken that atom's site, and left that atom as the interstitial. The two may then cost less apart."], "on DD-RSH-CAM": ["The defect's levels aren't settled, since at a charge of +2 a rearrangement reached the far half of the cell. Started from the same rearrangement, the perfect supercell gains nothing that matters in PBEsol, so the rearrangement is the defect's own, and reaches too far for this cell. The study goes on without counting those runs of the defect, so none of the numbers below is settled.", "Our DFT code then relaxed the perfect cell and six of the defect's structures in DD-RSH-CAM, on the same lattice but without dispersion forces. The perfect cell's atoms moved by up to 0.02 Å, which gained 0.01 eV, and the defect's structures were given the same moves beforehand. The valence-band top and the gap of 1.41 eV are DD-RSH-CAM's by our DFT code for the crystal's own cell, whose atoms were relaxed likewise, but on a k-mesh and with its symmetry kept. That hardly changed the gap. DD-RSH-CAM's share of exact exchange falls from 100% at short range to 8% at long range, which is the inverse of the crystal's electronic permittivity, and is half way between at 0.4 Å.", "At each structure's end our DFT code searched for a lower electronic state, with the net spin free. The atoms were held in that search, so it can miss a state that is lower only once they have moved. At a charge of +2 the state that counts is that search's, with no net spin, and lies 0.77 eV below the state with two unpaired electrons from which the search began, which is part of its gain on relaxing.", "As the Fermi level rises through the gap, the defect's charge goes from +2 to 0, then −2. (+2/0) lies 0.34 eV above the valence-band top and 1.07 eV below the conduction-band bottom. It takes more than one electron at once (negative U), and there the charge +1 lies 0.12 eV higher. (0/−2) isn't settled: at a charge of −1, its hole might trap itself in so polar a crystal, and no distortion that would trap it was calculated. Whatever that state's energy, the charges 0 and −2 cross 1.38 eV above the valence-band top and 0.03 eV below the conduction-band bottom. The charge of 0 may not be stable at all, since the state at a charge of −1 may lie lower.", "Counting from the valence-band top, the study from r²SCAN+rVV10's energies, in HSE06's gap of 1.5 eV, has (+2/0) at 0.05 eV; (0/−2) unsettled at 1.35 eV. That puts (+2/0) 1.41 eV below HSE06's conduction-band bottom.", "At a charge of 0, it has 3 Ge at 2.99 to 3.06 Å, 4 Se at 3.13 to 3.40 Å and 3 S at 3.17 to 3.35 Å, and one Ge atom has moved 2.2 Å away from it. At a charge of +2, it has 3 Se at 2.89 to 3.50 Å, 4 Ge at 2.92 to 3.48 Å and 2 S at 3.35 to 3.51 Å, and one Se atom has moved 2.2 Å away from it. At a charge of −2, it has 5 Ge at 2.88 to 3.47 Å, 2 S at 2.94 to 3.07 Å and 3 Se at 3.19 to 3.44 Å, and one Ge atom has moved 1.7 Å away from it.", "The defect's own relaxation in DD-RSH-CAM gained 0.80 eV at +2, 0.02 eV at +1, 0.02 eV at 0 and 0.09 eV at −2.", "At a charge of +2 the defect can capture an electron from the conduction-band bottom, which frees 0.96 eV. Its luminescence isn't settled, since with the atoms held the charge of +1 didn't stay on the defect, so these numbers are only for information. The atoms then rearrange, by 43.3 amu^½ Å in mass-weighted distance, and give 0.67 eV to phonons, so the emission peaks at 0.29 eV. Of that relaxation, 0.07 eV is the correction for the cell's size, mostly for the ions' polarisation beyond it. The motion and its forces are only those within the cell. An atom moves by 1.5 Å or more, even to the nearest copy of the final structure. By the forces that set off that motion, the phonons' mean energy is 11 meV, and so the Huang–Rhys factor is 60. That makes the band 0.20 eV wide at half its height in the cold, and 0.44 eV at 300 K. The two states' parabolas cross 0.03 eV up, which is the classical barrier to capture without light. Any error in DD-RSH-CAM's gap passes into these energies. This capture is at the level (+2/+1), 0.46 eV above the valence-band top and 0.96 eV below the conduction-band bottom. That isn't among the levels above, since the state at a charge of +1 misses being stable by 0.12 eV where it comes nearest. In that state, with one unpaired electron and 49% of the atoms' spin on one Ge and three Se, it has 3 Ge at 2.96 to 3.05 Å, 4 Se at 3.14 to 3.39 Å and 3 S at 3.17 to 3.34 Å, and one Ge atom has moved 2.2 Å away from it.", "At a charge of +2, 0 and −2 at least one starting structure didn't settle, or moved atoms too far out for this cell, and is left out.", "These further numbers aren't settled. Another state at a charge of +2 isn't counted, since a rearrangement reached the far half of the cell before the hybrid's own relaxation. If it is counted, then by DD-RSH-CAM's own states, at +2, +1, 0 and −2, (+2/0) lies 0.58 eV above the valence-band top.", "At a charge of 0 and +2 it has pushed one Ge so far that it may have taken that atom's site, and left that atom as the interstitial. The two may then cost less apart."]}, "run_times": ["HSE06 single point, with a search for lower states, in our DFT code, 2 runs (64 to 65 atoms): 514 to 949 s each on 8 vCPUs (Intel Xeon).", "HSE06 relaxation, with a search for lower states, in our DFT code, 9 runs (64 to 65 atoms): 195 to 1,912 s each on 8 vCPUs (AMD EPYC, Intel Xeon).", "HSE06 band edges of the host in our DFT code, 2 runs (16 atoms): 47 to 88 s each on 16 vCPUs (Intel Xeon).", "HSE06 relaxation of the host's own cell in our DFT code (16 atoms): 236 s on 8 vCPUs (Intel Xeon).", "DD-RSH-CAM single point, with a search for lower states, in our DFT code, 2 runs (64 to 65 atoms): 412 to 545 s each on 8 vCPUs (AMD EPYC, Intel Xeon).", "DD-RSH-CAM relaxation, with a search for lower states, in our DFT code, 9 runs (64 to 65 atoms): 530 to 2,061 s each on 8 vCPUs (AMD EPYC, Intel Xeon).", "DD-RSH-CAM band edges of the host in our DFT code, 2 runs (16 atoms): 44 to 118 s each on 16 vCPUs (Intel Xeon).", "DD-RSH-CAM relaxation of the host's own cell in our DFT code (16 atoms): 495 s on 8 vCPUs (Intel Xeon)."]}